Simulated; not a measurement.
{"formula": "TiFe22B6", "space_group": "Fm-3m", "property": "plasma frequency and Fermi velocity", "method": {"name": "r²SCAN", "program": "The DFT code and BoltzTraP2 26.3.1", "known_error": "In our tests on 28 metals, its plasma frequencies missed the measured ones by 13% in the median and were mostly too high, most of all in the magnets Fe and FeSn, at 1.7 and 2.6 times the measured."}, "notes": ["BoltzTraP2 interpolated the bands from 2925 irreducible k-points. The sums over the Fermi surface are at 300 K, without spin–orbit coupling. The plasma frequency is Drude's, unscreened. All electrons are taken to have one mean free path λ, which isn't calculated. Correlations that make electrons heavier are left out.", "These are the figures of the magnetic order that is given, and can change much with that order.", "The remaining notes are on the crystal's structure and ground state.", "r²SCAN puts the magnetic metals Cr, Fe and Co too low in energy beside many of their compounds, so one that has been made can seem unstable, most of all where that element is among its competing phases.", "r²SCAN can give a metal moments that are too large, or that the real one lacks, and can choose the wrong order."], "structure": {"cell": {"a": 10.676}, "sites": [["Ti", "4a", 0, 0, 0], ["Fe", "8c", 0.25, 0.25, 0.25], ["Fe", "32f", 0.3832, 0.3832, 0.3832], ["Fe", "48h", 0, 0.1734, 0.1734], ["B", "24e", 0.2721, 0, 0]], "relaxed_in": "r²SCAN", "starting_structure": "a calculated one from the Alexandria database"}, "values": {"plasma_frequency_eV": 1.98, "rms_fermi_velocity_1e5_m_per_s": 1.8, "resistivity_times_mean_free_path_1e-16_ohm_m2": 31.1, "spin_polarisation_of_current_percent": 55}, "ground_state": {"method": "r²SCAN", "program": "dft", "energy_above_hull_meV_per_atom": 69, "magnetic_order": "ferrimagnetic"}, "notes_on_the_results": {"notes": ["The mean plasma frequency is 1.74 eV for the majority spin and 0.93 eV for the minority spin, which add in squares. In these sums the two spins have 0.10 and 0.39 states per eV and atom, with root-mean-square velocities of 3.51 and 0.95 × 10⁵ m/s. With one relaxation time, the current's spin polarisation is 55%, in favour of the majority spin."]}, "run_times": {"this_property": ["r²SCAN single point with band energies, 43 runs (29 atoms, 7×7×7 k-mesh, spin-polarised): from 30 s (bands at 16 k-points) to 3.8 min (bands at 160 k-points) on 16 vCPUs, summing to 80 min.", "BoltzTraP2, band interpolation and Boltzmann transport, 7 runs (29 atoms): from 6 s (21 bands, 16 irreducible k-points) to 2.3 min (23 bands, 2,925 irreducible k-points) on 4 vCPUs, summing to 3.5 min.", "Together these used 22 vCPU-hours."]}}